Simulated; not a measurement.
{"formula": "SrZrF6", "space_group": "Cmme", "property": "band gap under pressure", "method": {"name": "r²SCAN, from cells of slightly less and more volume with the shape and atoms relaxed, at 0 K", "program": "dft", "known_error": "In our tests of r²SCAN on nine mostly stiff crystals without moments, the gap's dE/d ln V was on average 1.0 eV from the measured one and its dE/dP 7 meV per GPa, though a soft crystal's error per GPa can be many times that."}, "notes": ["The remaining notes are on the crystal's structure and ground state.", "The gap of a halide in r²SCAN is typically 25 to 35% too narrow, by our tests."], "caution": "Some of these results are doubtful; see the notes after them.", "structure": {"cell": {"a": 7.55, "b": 10.946, "c": 5.332}, "sites": [["Sr", "4g", 0, 0.25, 0.4531], ["Zr", "4a", 0.25, 0, 0], ["F", "8m", 0, 0.0764, 0.1543], ["F", "16o", 0.1888, 0.1281, 0.7385]], "relaxed_in": "r²SCAN", "starting_structure": "a calculated one from the Materials Project"}, "values": {"gap_slope_with_pressure_meV_per_GPa": 16.8, "gap_slope_with_log_volume_eV": -1.47, "least_direct_gap_slope_with_log_volume_eV": -1.47, "hydrostatic_bulk_modulus_GPa": 87.3}, "ground_state": {"method": "r²SCAN", "program": "dft", "energy_above_hull_meV_per_atom": 0, "band_gap_eV": 7.19, "magnetic_order": "none"}, "notes_on_the_results": {"notes": ["With 2% less and more volume (steps of 0.02 in ln V), and the shape and atoms relaxed, the pressure changes by +1.79 and −1.70 GPa, which is a bulk modulus of 87.3 GPa. Each 1% of volume changes a by 0.32%, b by 0.11% and c by 0.57%.", "The r²SCAN gap changes by +27 meV when squeezed and by −32 meV when stretched, so dE/d ln V is −1.47 eV and dE/dP is 16.8 meV per GPa.", "The gap stays direct, so the least direct gap has nearly the same slope.", "Its elastic constants didn't settle whether the structure is mechanically stable, and these results are for it with its symmetry kept."]}, "run_times": {"this_property": ["r²SCAN relaxation in a fixed cell, 8 runs (16 atoms, 192 k-points): from 7 s (1 step) to 17 s (3 steps) on 16 vCPUs (AMD EPYC), summing to 1.8 min.", "r²SCAN single point with band energies, 3 runs (16 atoms, bands at 46 k-points): from 15 s (54 k-points) to 15 s (48 k-points) on 4 vCPUs (AMD EPYC), summing to 45 s.", "Together these used 31 vCPU-minutes."]}}